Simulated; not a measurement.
{"property": "XPS core-level shifts at a defect", "host": "diamond", "formula": "C", "space_group": "Fd-3m", "defect": "Mg on a site of C next to O on a site of C", "symbol": "Mg_C–O_C(-2)", "charge": -2, "series": ["Core-level shifts of Mg in diamond", "Core-level shifts of O in diamond", "Core-level shifts of the host's atoms around a guest on a site of C next to O on a site of C in diamond"], "method": "Every value is calculated by DFT, and not measured, in the plane-wave PAW program VASP 6.6.1. The cell has 216 sites, on a lattice from r²SCAN in our DFT code, with one mean-value k-point, a cutoff of 410 eV and the PAW files C, Mg_GW and O. The start is the lowest state of this charge in an earlier search of many sites, shapes and spins, in r²SCAN and HSE06. Its relaxation is in the meta-GGA r²SCAN, as a closed shell. That state's bonds, charges and core levels are used to choose at most three atoms, within 5.5 Å of the defect. On that structure, r²SCAN, the screened hybrid HSE06 and the GGA PBEsol give each one's binding energy as the difference of two total energies (ΔSCF), without and with a whole core hole. Its electron leaves the cell, the valence electrons relax, and the atoms and the other core electrons are held. The hole has no spin, and there is no spin–orbit coupling. Such an energy holds a constant of the PAW file, so only its shift is given, from a reference in the same supercell. Our own code aligns each cell with the perfect one by its far atoms' core levels, and takes out the potential of a charged defect's images, as Kumagai and Oba's point charges (Phys. Rev. B 89, 195205) in the crystal's calculated static permittivity. The warm-ups start from neutral atoms' density, which in a charged cell draws a harmless warning from VASP's mixer (BRMIX).", "definitions": "A positive shift is to a higher binding energy. It's that between two peaks of one sample, with one Fermi level, in the limit of few defects. A defect that moves the Fermi level also moves all the peaks together, which isn't counted. A charged defect's own potential is counted, with no screening by free carriers or by a nearby defect of the other sign. The initial-state part is from the Kohn–Sham core level in the ground state, and the screening part is the rest, which is negative where the electrons screen the hole better than at the reference. The final state is the one that an SCF with a closed shell reached, and there are no satellites, widths or intensities. Few atoms lie beside a dilute defect, so a shift doesn't show that its peak could be seen. A small v is a vacancy.", "lab_check": "This method missed its lab check, whose mark was a mean miss of 25%. On 36 shifts of a host's atom with one or two known bonds changed, r²SCAN's mean miss was 0.63 eV, or 56% of the measured shifts' mean size (59% in HSE06 and 52% in PBEsol). Of the 34 that were measured at 0.3 eV or more, it gave 33 the right sign and 1 almost no shift, but it gave the smaller shift of Si–H in silicon the wrong sign. All are lines of O, C, Si, Ge or As, so no metal's line was checked, and none was measured at a lone defect in a bulk crystal. They are of the same bond at a surface, at an interface or in a film, where its strain, screening and charge differ. Our shift was too large in 13 of the 14 where our defect was charged (mostly O–H), and too small in 15 of the 22 where it was neutral. On 6 shifts between two forms of a guest, mostly in heavily doped or implanted samples, r²SCAN's mean miss was 2.55 eV (89%), with every sign right. Most of that miss is from two shifts in SiO₂ between forms of opposite charge, which it made about 2.5 times too large.", "known_error": "In our tests in r²SCAN, a cell about twice as large moved 35 shifts at 16 charged defects by a mean 0.02 eV (1.5% of their mean size) and at most 0.08, and 12 shifts at 6 neutral ones by a mean 0.04 eV (6%) and at most 0.15, at a deep defect in silicon. A cutoff of 600 eV with harder PAW files for the light elements moved 20 shifts by a mean 0.01 eV (0.7%). Like atoms' core levels in the perfect cells differ by up to 0.04 eV, and mostly by under 0.01, so a shift of under 0.1 eV means little. Searching 61 defects again, with three times the random moves, found a lower state at 7 of their 183 stable charges (4%).", "notes": ["A list of an atom's neighbours stops at twelve or fourteen, and may skip mere contacts, so more atoms can lie within its range of lengths.", "With one k-point, atoms that should be alike beside a deep defect in silicon can differ in their places and shifts, and the most shifted of them is the one given. This host has shown the same error.", "In our test on one pair of gas molecules, the frozen core of this PAW file for Mg made the Mg 2p shift 13% larger than all-electron ΔSCF's in PySCF."], "lines": [{"line": "Mg 2p", "atom": "Mg1", "which": "the defect's own Mg", "neighbours_in_r²SCAN": "1 O at 1.72 Å and 10 C at 1.85 to 2.58 Å", "against": "the line of Mg_C(-2) in the same crystal", "shift_eV": {"r²SCAN": 1.02, "HSE06": 1.04, "PBEsol": 0.96}, "agreement_between_methods": "The three methods agree on the sign. They span 0.08 eV, or 8% of their mean size.", "parts_in_r²SCAN_eV": {"initial_state": 0.81, "screening": 0.21}, "alignment_and_images_included_in_r²SCAN_eV": 0.02, "reference_sites_in_r²SCAN": [{"neighbours": "14 C at 1.83 to 2.56 Å"}]}, {"line": "O 1s", "atom": "O2", "which": "the defect's own O", "neighbours_in_r²SCAN": "2 C at 1.38 Å and 1 Mg at 1.72 Å", "against": "the line of O_i(0) in the same crystal", "shift_eV": {"r²SCAN": -0.92, "HSE06": -0.94, "PBEsol": -0.96}, "agreement_between_methods": "The three methods agree on the sign. They span 0.04 eV, or 4% of their mean size.", "parts_in_r²SCAN_eV": {"initial_state": -0.61, "screening": -0.31}, "alignment_and_images_included_in_r²SCAN_eV": -1.27, "reference_sites_in_r²SCAN": [{"neighbours": "2 C at 1.27 Å"}]}, {"line": "C 1s", "atom": "C5", "which": "the C whose bonds the defect changes most, or one of several such, which is on or near a site of its own, 1.8 Å from the nearest part of the defect", "neighbours_in_r²SCAN": "3 C at 1.47 to 1.49 Å and 1 Mg at 1.85 Å", "against": "the line of C in the perfect crystal", "shift_eV": {"r²SCAN": -4.75, "HSE06": -4.88, "PBEsol": -4.62}, "agreement_between_methods": "The three methods agree on the sign. They span 0.26 eV, or 5% of their mean size.", "parts_in_r²SCAN_eV": {"initial_state": -4.85, "screening": 0.1}, "alignment_and_images_included_in_r²SCAN_eV": -1.17, "reference_sites_in_r²SCAN": [{"neighbours": "4 C at 1.54 Å"}]}], "structure_in_r²SCAN": {"shape": "One Mg lies 0.42 Å from a 4-fold site of C, with 1 O at 1.72 Å and 10 C at 1.85 to 2.58 Å. One O lies 0.61 Å from a 4-fold site of C, with 2 C at 1.38 Å and 1 Mg at 1.72 Å. Those two atoms are 1.72 Å apart.", "largest_force_eV_per_Å": 0.02, "triplet_above_the_closed_shell_at_this_structure_and_k_point_eV": 2.37, "nearest_and_most_shifted_atoms": {"columns": "atom, x, y and z (Å from the defect's middle), and initial-state shift (eV; C 1s, Mg 2p and O 1s) from its own site in the perfect crystal, or for one of the defect's own atoms from its reference", "rows": ["Mg1 -0.289 0.754 -0.291 +0.81", "O2 0.289 -0.754 0.292 -0.61", "C3 -0.620 -1.234 1.208 +0.35", "C4 1.208 -1.233 -0.619 +0.35", "C5 0.456 1.792 -1.628 -4.85", "C6 -1.627 1.790 0.456 -4.82", "C7 -1.529 -0.242 -1.528 -4.52", "C8 1.279 0.929 1.276 -4.71", "C9 -1.528 -2.013 0.300 -1.32", "C10 0.295 -1.997 2.120 -1.07", "C11 0.300 -2.012 -1.528 -1.31", "C12 2.120 -1.997 0.296 -1.07", "C13 -0.622 2.574 1.235 -1.86", "C14 1.237 2.575 -0.623 -1.87", "C15 -0.602 -2.872 -0.602 -1.05", "C16 1.200 -2.861 1.200 -0.89", "C17 2.106 1.689 0.327 -1.93", "C18 0.328 1.689 2.105 -1.92"]}, "references": {"Mg_C(-2)": "One Mg lies on a 4-fold site of C, with 12 C at 1.83 to 2.56 Å.", "O_i(0)": "One O lies 0.88 Å from a 4-fold site of C, with 2 C at 1.27 Å. Of the host's other atoms, these have drawn apart: C–C from 1.54 to 2.38 Å."}, "primitive_cell_Å": ["0.0000 1.7799 -1.7799", "-1.7799 -1.7799 0.0000", "0.0000 1.7799 1.7799"], "supercell_matrix": [[-3, 0, 3], [-3, 0, -3], [-3, -6, -3]], "nearest_image_Å": 10.7}, "run_times": ["r²SCAN relaxation in VASP, with core levels and a triplet's single point, 3 runs (216 to 217 atoms): 361 to 470 s each on 16 vCPUs (AMD EPYC).", "r²SCAN relaxation of the perfect cell in VASP, with core levels and Bader charges (216 atoms): 156 s on 16 vCPUs (AMD EPYC).", "r²SCAN single point in VASP, and its Bader charges in critic2 (216 atoms): 141 s on 16 vCPUs (AMD EPYC).", "r²SCAN single points without a core hole and with each, in VASP, from a semilocal warm-up, 4 runs (216 to 217 atoms): 153 to 654 s each on 16 vCPUs (AMD EPYC, Intel Xeon).", "HSE06 single point without a core hole, in VASP, from a semilocal warm-up, 4 runs (216 to 217 atoms): 314 to 449 s each on 16 vCPUs (AMD EPYC).", "HSE06 single point with a core hole, in VASP, from a semilocal warm-up, 6 runs (216 to 217 atoms): 318 to 695 s each on 16 vCPUs (AMD EPYC, Intel Xeon).", "PBEsol single points without a core hole and with each, in VASP, from a semilocal warm-up, 4 runs (216 to 217 atoms): 91 to 290 s each on 16 vCPUs (AMD EPYC, Intel Xeon).", "PBEsol single point without a core hole, in VASP, from a semilocal warm-up (216 atoms): 80 s on 16 vCPUs (AMD EPYC)."]}